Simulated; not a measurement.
{"formula": "Hf4Fe2Ga5", "space_group": "P2/m", "property": "magnetocrystalline anisotropy and orbital moments", "method": {"name": "r²SCAN with spin–orbit coupling, in the projected form, by second variation, summed by tetrahedra", "program": "dft", "known_error": "On 20 ferromagnetic metals in our tests, given their measured structures and orders, it had the measured easy direction for 16 and the anisotropy constant within a factor of two for 10, but another order can reverse its sign. r²SCAN has no unique form for spins that can tilt. On 60 random magnets with small cells, in the DFT code but with smearing, older PAW data and coarser k-meshes, the spin–orbit part in its multicollinear form, which we trust less, differed from the projected form's by a median of 21%, and had the other sign for 6. In the projected form, second variation came within 10% of self-consistent runs for 56 of the 58 of those that had both."}, "notes": ["With so heavy an element, second variation can be a third off a self-consistent result.", "The anisotropy is for 0 K, and includes the dipolar energy. We haven't tested the orbital moments against measurements.", "An element's sites are numbered as they come in the structure.", "The remaining notes are on the crystal's structure and ground state.", "r²SCAN puts the magnetic metals Cr, Fe and Co too low in energy beside many of their compounds, so one that has been made can seem unstable, most of all where that element is among its competing phases.", "r²SCAN can give a metal moments that are too large, or that the real one lacks, and can choose the wrong order."], "caution": "The crystal's structure or ground state is in some doubt; see the notes after the results.", "values": {"anisotropy_constant_MJ_per_m3": 0.91, "anisotropy_energy_meV_per_magnetic_atom": 0.53, "easy_axis": "b", "hard_axis": "[−0.03 0 1]", "direction_is_clear_of_the_k_point_error": true, "spin_magnetisation_T": 0.1, "orbital_moments_μB": {"spins along b": {"Hf1": -0.016, "Hf2": -0.022, "Fe": 0.038}, "spins along [1 0 0.08]": {"Hf1": -0.009, "Hf2": -0.012, "Fe": 0.044}}}, "structure": {"cell": {"a": 6.777, "b": 3.237, "c": 8.58, "beta": 94.76}, "sites": [["Hf", "2m", 0.2658, 0, 0.5565], ["Hf", "2m", 0.328, 0, 0.138], ["Fe", "2n", 0.4314, 0.5, 0.3618], ["Ga", "1b", 0, 0.5, 0], ["Ga", "2n", 0.0523, 0.5, 0.3133], ["Ga", "2n", 0.3242, 0.5, 0.8478]], "relaxed_in": "r²SCAN", "starting_structure": "a calculated one from the Alexandria database"}, "ground_state": {"method": "r²SCAN", "program": "dft", "energy_above_hull_meV_per_atom": 133, "magnetic_order": "ferromagnetic", "kind_of_order_is_decided_in_this_method": false}, "notes_on_the_results": {"notes": ["Spin–orbit coupling is added to the collinear state by second variation. In r²SCAN the spin moments within atomic spheres are Hf1 −0.14, Hf2 −0.13, Fe 1.40 μB.", "The easiest direction is b. Spins along [1 0 0.08] cost 0.53 meV per magnetic atom more, and along [−0.03 0 1], the hardest, 0.74. The barrier between the first two is K = 0.91 MJ/m³, to within about 0.04 from the k-points and how they are summed.", "In meV per magnetic atom, the energy along [1 0 0.08] less that along b is made of +0.51 from spin–orbit coupling in second variation with smearing, +0.02 from removing the smearing and +0.01 from the dipolar fields between the atoms (without a sample's shape). Half the change in each element's spin–orbit energy is Hf +0.45, Fe +0.02, Ga +0.02. That splits what two elements cause together equally between them, and would add up to the first part if second order were exact.", "Orbital moments are means over a site's atoms, projected on orthogonalised (Löwdin) atomic orbitals, in second variation, and positive where parallel to the atom's spin.", "The anisotropy field 2|K|/M would be 22.1 T and the hardness 10.35, but no field, magnetic hardness or energy product is given as a value where μ₀M is under 0.2 T.", "The dipolar part is summed over the spin density of the run without spin–orbit coupling. It leaves out each atom's field on itself, taking an atom to be all the points that lie nearest to it. With touching spheres as the atoms, it would be +0.00 meV per magnetic atom, in place of +0.01.", "In its projected form, r²SCAN sees the spin density only along the direction that is being tested, so a tilt of the spins away from that direction has no exchange field.", "The finest k-mesh has 1,728 points. The directions' energies are summed on it by tetrahedra, which have no smearing but converge more slowly with the k-mesh. The density, the spin and orbital moments and the elements' shares have a Gaussian smearing of 0.1 eV. The PAW data and the cutoff, of 561 eV, are the defaults of the DFT code.", "The remaining notes are on the crystal's structure and ground state.", "The magnetic order is undecided, since the lowest states are too close to rank with confidence."]}, "run_times": {"this_property": ["r²SCAN single point (11 atoms, 216 k-points, spin-polarised): 67 s on 8 vCPUs (Intel Xeon).", "NumPy and SciPy, dipolar sum over the spin density: 8 s on 8 vCPUs (Intel Xeon).", "r²SCAN single point with force-theorem magnetic anisotropy, continued from the converged state (11 atoms, 216 k-points, 1,728-point k-mesh for the non-self-consistent bands, spin-polarised): 10 min on 8 vCPUs (Intel Xeon).", "Together these used 93 vCPU-minutes."]}}